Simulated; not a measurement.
{"formula": "Sr4ZnSn8", "space_group": "Pmm2", "property": "relaxed structure and formation energy", "method": {"name": "r²SCAN", "program": "dft", "known_error": "On alloys and other crystals with few anions or none in our tests, it missed measured formation enthalpies by 0.05 eV per atom and volumes by 1.5% on average. Its competing phases and elements may have used any of our builds. Put on one zero, their energies agreed within 0.13 meV per atom in nine of ten, but about one magnetic run in fifty ended in another state."}, "notes": ["The values with spin–orbit coupling rest on a further run, with no atom moved. All the others leave it out.", "The hull is built from a list of measured and predicted phases of these elements, in the same method. Most of those were relaxed by a learned potential and then loosely by DFT, which in a few left the potential's cell as it was.", "The states at the Fermi level are averaged over about 0.1 eV.", "A label such as Sr1 counts that element's sites, in the structure's order.", "The formation energy is relative to fcc Sr (ferromagnetic in r²SCAN, unlike the real metal; the moments lower that metal by about 8 meV per Sr atom), hcp Zn and grey Sn.", "Our list of phases has no other structure of this formula, so none was compared.", "r²SCAN puts grey tin, the reference for Sn, about 0.1 eV per atom too far below white tin, the metal (against the real difference in Mehl et al., arXiv:2010.07168). So a metal's formation energy can be about 0.1 eV too high for each Sn atom, as our fit to measured intermetallics also finds, with a wide scatter. That changes its energy above the hull only where elemental Sn is a competing phase."], "caution": "Some of these results are doubtful; see the notes after them.", "structure": {"cell": {"a": 4.461, "b": 4.494, "c": 20.269}, "sites": [["Sr", "1a", 0, 0, 0], ["Sr", "1b", 0, 0.5, 0.4988], ["Sr", "1c", 0.5, 0, 0.2167], ["Sr", "1d", 0.5, 0.5, 0.7139], ["Zn", "1a", 0, 0, 0.7789], ["Sn", "1a", 0, 0, 0.3642], ["Sn", "1a", 0, 0, 0.6481], ["Sn", "1b", 0, 0.5, 0.151], ["Sn", "1b", 0, 0.5, 0.8628], ["Sn", "1c", 0.5, 0, 0.5631], ["Sn", "1c", 0.5, 0, 0.862], ["Sn", "1d", 0.5, 0.5, 0.0646], ["Sn", "1d", 0.5, 0.5, 0.3527]], "relaxed_in": "r²SCAN", "before_relaxation": {"source": "a calculated one from the Alexandria database", "space_group": "Pmm2", "cell": {"a": 4.534, "b": 4.638, "c": 19.283}, "sites": [["Sr", "1a", 0, 0, 0], ["Sr", "1b", 0, 0.5, 0.4902], ["Sr", "1c", 0.5, 0, 0.2055], ["Sr", "1d", 0.5, 0.5, 0.7007], ["Zn", "1a", 0, 0, 0.7709], ["Sn", "1a", 0, 0, 0.3521], ["Sn", "1a", 0, 0, 0.6326], ["Sn", "1b", 0, 0.5, 0.1523], ["Sn", "1b", 0, 0.5, 0.8584], ["Sn", "1c", 0.5, 0, 0.5396], ["Sn", "1c", 0.5, 0, 0.8577], ["Sn", "1d", 0.5, 0.5, 0.0572], ["Sn", "1d", 0.5, 0.5, 0.344]]}}, "values": {"formation_energy_eV_per_atom": -0.453, "energy_above_hull_meV_per_atom": 111, "cohesive_energy_eV_per_atom": 3.13, "band_gap_eV": 0.0, "states_at_fermi_level_per_eV_per_atom": 0.42, "unenhanced_sommerfeld_coefficient_mJ_per_K2_per_mol_of_atoms": 0.99, "density_g_per_cm3": 5.58, "volume_Å3_per_atom": 31.26, "magnetic_order": "none", "formation_energy_with_spin_orbit_eV_per_atom": -0.456, "band_gap_with_spin_orbit_eV": 0.0, "states_at_fermi_level_with_spin_orbit_per_eV_per_atom": 0.42, "dimensions_of_bonding": 3, "is_polar": true, "nearest_neighbours_Å": {"Zn–Sn": 2.65, "Sn–Sn": 2.82, "Sr–Sn": 3.42, "Sr–Zn": 3.43}, "neighbours": {"Sr1 and Sr2": "10 Sn at 3.42 to 3.80 Å", "Sr3": "10 Sn at 3.43 to 3.81 Å", "Sr4": "4 Zn at 3.43 Å and 10 Sn (4 at 3.44, 4 at 3.75 and 2 at 3.79 Å)", "Zn": "5 Sn (1 at 2.65, 2 at 2.80 and 2 at 2.82 Å) and 4 Sr at 3.43 Å", "Sn1 and Sn8": "4 Sn at 3.17 Å and 4 Sr at 3.53 to 3.73 Å", "Sn2": "1 Zn at 2.65 Å, 2 Sn at 2.82 Å and 6 Sr (4 at 3.44 and 2 at 3.77 Å)", "Sn3, Sn5 and Sn7": "2 Sn at 2.82 to 2.84 Å (104 to 105° apart) and 6 Sr at 3.42 to 3.81 Å", "Sn4 and Sn6": "2 Zn at 2.80 to 2.82 Å (106° apart), 4 Sn at 3.17 Å and 4 Sr at 3.58 to 3.75 Å"}, "lowest_mixture_of_other_formulas": [{"formula": "SrSn2", "space_group": "P6_3mc", "share_of_atoms": 0.808, "formation_energy_eV_per_atom": -0.604, "structure_is_by_analogy": true}, {"formula": "SrZn2Sn2", "space_group": "P2_1/m", "share_of_atoms": 0.192, "formation_energy_eV_per_atom": -0.401, "structure_is_from": "the Materials Project"}], "energy_above_that_mixture_meV_per_atom": 111}, "notes_on_the_results": {"notes": ["DFT reaches this structure both by itself and after a learned potential has taken the relaxation's first steps. No distortion of lower symmetry was looked for, except any that an order of spins or orbitals brings, so the crystal may be unstable against one.", "The crystal's relaxation moved far from the starting structure.", "No lower state came from starting with parallel or opposed spins."]}, "run_times": {"relaxation_and_ground_state": ["The learned potential PET-MAD, first guess at the structure, which DFT may not use (13 atoms): 17 s on 4 vCPUs (AMD EPYC).", "r²SCAN single point, 8 runs (13 atoms): from 23 s (80 k-points, light settings) to 51 s (80 k-points, spin-polarised, light settings) on 4 vCPUs (Intel Xeon), summing to 5.0 min.", "r²SCAN single point, 5 runs: from 18 s (13 atoms, 216 k-points) to 46 s (26 atoms, 40 k-points, spin-polarised, light settings) on 16 vCPUs, summing to 2.3 min.", "r²SCAN relaxation, 3 runs (13 atoms): from 11 s (40 k-points, 7 steps) to 58 s (98 k-points, 7 steps) on 16 vCPUs, summing to 1.9 min.", "r²SCAN single point with band energies (13 atoms, 140 k-points, bands at 138 k-points): 24 s on 16 vCPUs (AMD EPYC).", "r²SCAN single point with density of states (13 atoms, 50 k-points, 400-point k-mesh for the density of states): 27 s on 16 vCPUs (Intel Xeon).", "r²SCAN+SOC single point with density of states (13 atoms, 50 k-points, 400-point k-mesh for the density of states): 48 s on 16 vCPUs (AMD EPYC).", "Together these used 1.9 vCPU-hours."]}}